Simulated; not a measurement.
{"formula": "Si2Se", "space_group": "Cmcm", "property": "point defect", "of": {"defect": "interstitial H"}, "method": {"name": "r²SCAN+rVV10 supercell at one k-point, searched from several starting structures in PBEsol, corrected for its size, and set against HSE06's band edges", "program": "VASP 6.6.1, with our DFT code for the band edges and the permittivity, and pydefect 0.10.1 for the correction", "known_error": "Hydrogen's levels were 0.07 eV from measured ones on average in eight semiconductors; formation energies were 0.5 eV off for Schottky and Frenkel pairs, nearly all in halides, and a like calculation of neutral oxygen vacancies was 0.8 eV off; those tests had no host whose gap r²SCAN closes."}, "notes": ["H₂ is taken as no richer than at 1000 K and 1 bar, and all else is at 0 K.", "Only its likeliest places were calculated, so a lower one may have been missed. Only the nearest neighbours are listed, so longer bonds may be left out."], "caution": "Some of these results are doubtful; see the notes after them.", "structure": {"cell": {"a": 3.909, "b": 19.45, "c": 3.606}, "sites": [["Si", "4c", 0, 0.0371, 0.25], ["Si", "4c", 0, 0.6048, 0.25], ["Se", "4c", 0, 0.3201, 0.25]], "relaxed_in": "r²SCAN+rVV10", "starting_structure": "a calculated one from the Alexandria database"}, "values": {"host_band_gap_eV": 0.5, "stable_charges": [1, -1], "transition_levels": [{"charges": "+1/-1", "above_valence_band_eV": 0.33, "below_conduction_band_eV": 0.17}], "formation_energy_with_fermi_level_at_valence_band_top_eV": {"+1": 1.41, "-1": 2.08}, "formation_energy_with_fermi_level_in_mid_gap_eV": 1.66, "growth_for_these_energies": {"favours_the_defect": "most", "chemical_potentials_from_elements_at_0_K_eV": {"H": -0.71}, "in_equilibrium_with": ["H₂ gas at 1000 K and 1 bar"]}}, "ground_state": {"method": "r²SCAN+rVV10", "program": "our DFT code", "energy_above_hull_meV_per_atom": 53, "magnetic_order": "none"}, "notes_on_the_results": {"notes": ["Charges from +1 to −1 were calculated, in a supercell of 54 atoms whose images lie 10.8 Å apart. There, at one mean-value k-point, away from Γ, VASP relaxed 13 defect structures with PBEsol, and then, with r²SCAN+rVV10, the best at each charge that the defect held. A relaxation stops, often at its first step in the second functional, once it is predicted to gain under 4 meV more in the first or 8 meV in the second, and that gain is counted. One that runs out of steps may have up to 50 meV left. The size correction (after Kumagai and Oba) uses a static permittivity of 7.0 to 10.6 by axis, from our DFT code's perturbation theory with r²SCAN. That functional gives this crystal a direct gap of only 0.07 eV, so the permittivity is a rough one, from a coarse k-mesh that avoids the points of high symmetry.", "Aligned by the mean electrostatic potential, HSE06's valence-band top lies 0.28 eV below r²SCAN+rVV10's, and its conduction-band bottom 0.18 eV above r²SCAN+rVV10's, whose gap is 0.04 eV with the supercell's settings. Since its bands meet or nearly do, r²SCAN+rVV10's edges needn't be the same states as HSE06's, so whatever rests on them is rough. Unless it is said below, a deep level stays put while those edges move, so its depth changes by that edge's shift.", "The level (+1/−1) takes more than one electron at once (negative U), and there the charge 0 lies 0.11 eV higher by a hydrogen-like estimate.", "At a charge of +1, it has 2 Se at 1.66 to 1.99 Å. At a charge of −1, it has 2 Si at 1.77 to 1.83 Å.", "The remaining notes are on the crystal's structure and ground state.", "The ground state's bands, in r²SCAN+rVV10, touch or overlap only slightly, and that functional can close a real gap."]}, "run_times": {"this_property": ["Our DFT code, r²SCAN single point, 2 runs (6 atoms): 5 s (80 k-points) and 9 s (640 k-points) on 4 vCPUs (AMD EPYC).", "Our DFT code, r²SCAN single point with band energies (6 atoms, 320 k-points, bands at 288 k-points): 5 s on 16 vCPUs (AMD EPYC).", "Our DFT code, r²SCAN single point with band energies (6 atoms, 320 k-points, bands at 4 k-points): 6 s on 4 vCPUs (AMD EPYC).", "Our DFT code, HSE06 single point with band energies, 2 runs (6 atoms, 100 k-points): 16 s (bands at 1 k-point) and 37 s (bands at 4 k-points) on 16 vCPUs (AMD EPYC).", "Our DFT code, r²SCAN single point with band energies (6 atoms, 160 k-points, bands at 4 k-points): 11 s on 4 vCPUs (Intel Xeon Platinum 8124M).", "Our DFT code, r²SCAN DFPT permittivity and Born charges with their ground state (6 atoms, 60 k-points): 2.5 min on 4 vCPUs (Intel Xeon 6975P-C).", "Our DFT code, r²SCAN DFPT Γ-point phonons with their ground state (6 atoms, 60 k-points): 5.3 min on 4 vCPUs (Intel Xeon Platinum 8488C).", "pydefect, finite-size charge corrections, 13 runs: 3 to 4 s each on 4 vCPUs (Intel Xeon), summing to 47 s.", "Its runs, timed or not, include those on the perfect crystal, and any on an element, but not those behind its hull of competing phases."]}}